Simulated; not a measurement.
{"formula": "ZrCo2", "space_group": "Fd-3m", "property": "relaxed structure and formation energy", "method": {"name": "r²SCAN", "program": "dft", "known_error": "On magnetic metals in our tests, it missed measured formation enthalpies by 0.08 eV per atom and volumes by 2% on average."}, "notes": ["A learned potential took the relaxation's first steps, and DFT finished it. No distortion of lower symmetry was looked for, except any that an order of spins or orbitals brings, so the crystal may be unstable against one.", "The hull is built from a list of measured and predicted phases of these elements, in the same method. Most of those were relaxed by a learned potential and then loosely by DFT, which in a few left the potential's cell as it was.", "In our tests the cohesive energies of 22 transition metals missed by 0.4 eV per atom on average, and a compound carries its elements' errors in proportion.", "The states at the Fermi level are averaged over about 0.1 eV.", "The formation energy is relative to ω-Zr (lower in r²SCAN than its usual form) and ferromagnetic fcc Co (lower in r²SCAN than its usual form).", "r²SCAN puts the magnetic metals Cr, Fe and Co too low in energy beside many of their compounds, so one that has been made can seem unstable, most of all where that element is among its competing phases. In our tests, the formation energies of CoSb, Co₂P, Zr₂Co, HfCo₂, FeGe, FeSi and Cr₃Si lay about 0.1 to 0.2 eV per atom above measured ones, but those of Pt's alloys with Cr or Fe (CrPt₃, FePt, FePt₃ and Fe₃Pt) lay about as far below.", "r²SCAN can give a metal moments that are too large, or that the real one lacks, and can choose the wrong order."], "structure": {"origin_choice": 2, "cell": {"a": 6.946}, "sites": [["Zr", "8a", 0.125, 0.125, 0.125], ["Co", "16d", 0.5, 0.5, 0.5]], "relaxed_in": "r²SCAN", "before_relaxation": {"source": "a measured one from the Crystallography Open Database", "space_group": "Fd-3m", "origin_choice": 2, "cell": {"a": 6.933}, "sites": [["Zr", "8a", 0.125, 0.125, 0.125], ["Co", "16d", 0.5, 0.5, 0.5]]}}, "values": {"formation_energy_eV_per_atom": -0.214, "energy_above_hull_meV_per_atom": 34, "cohesive_energy_eV_per_atom": 5.26, "band_gap_eV": 0.0, "states_at_fermi_level_per_eV_per_atom": 0.63, "unenhanced_sommerfeld_coefficient_mJ_per_K2_per_mol_of_atoms": 1.48, "density_g_per_cm3": 8.29, "volume_Å3_per_atom": 13.96, "magnetic_order": "ferromagnetic", "kind_of_order_is_decided_in_this_method": true, "net_moment_μB_per_formula_unit": 2.03, "dimensions_of_bonding": 3, "is_polar": false, "nearest_neighbours_Å": {"Co–Co": 2.46, "Zr–Co": 2.88}, "neighbours": {"Zr": "12 Co at 2.88 Å and 4 Zr at 3.01 Å", "Co": "6 Co at 2.46 Å and 6 Zr at 2.88 Å [icosahedron]"}, "lowest_mixture_of_other_formulas": [{"formula": "Zr6Co23", "space_group": "Fm-3m", "share_of_atoms": 0.569, "formation_energy_eV_per_atom": -0.195, "structure_is_from": "the Materials Project"}, {"formula": "ZrCo", "space_group": "Pm-3m", "share_of_atoms": 0.431, "formation_energy_eV_per_atom": -0.318, "structure_is_from": "the Materials Project"}], "energy_above_that_mixture_meV_per_atom": 34}, "measured": ["Measured at an unlisted temperature: a = 6.933 Å (Journal of Alloys and Compounds 356, 69, 2003; COD 1532069). The relaxed volume is 0.6% larger.", "The measured enthalpy of formation is −0.371 eV per atom, by direct synthesis calorimetry, taken here to be of the form with space group Fd-3m (Guo and Kleppa, Journal of Alloys and Compounds, 1998).", "Measurements find no magnetic order, down to 4.2 K, by magnetic measurements (Muraoka et al., Journal of Physics F: Metal Physics, 1979).", "A measured enthalpy of formation is usually for about 298 K, and from the elements in their standard states. It includes zero-point motion and the heat that the compound and its elements take up from 0 K, which a calculated formation energy leaves out.", "Measured: density 8.46 g/cm³.", "Measured: formation enthalpy -107 kJ/mol (298 K, direct synthesis calorimetry).", "Measured: formation enthalpy -107 kJ/mol, or -0.371 eV/atom (298 K, direct synthesis calorimetry).", "Measured: volume 13.89 Å³/atom (diffraction)."], "notes_on_the_results": {"notes": ["Another structure of this formula, one built by analogy with a form of ZrMn₂, in space group P6_3/mmc, lies 12 meV per atom above the crystal.", "The relaxed crystal is itself among the listed phases, one from the Materials Project, and the Materials Project or the COD lists a sample in its space group."]}, "run_times": {"relaxation_and_ground_state": ["r²SCAN single point, 11 runs: from 5 s (6 atoms, 5×5×5 k-mesh, spin-polarised) to 2.1 min (6 atoms, 1,024 k-points, spin-polarised) on 4 vCPUs, summing to 7.6 min.", "r²SCAN relaxation, 3 runs (6 atoms, spin-polarised): from 35 s (8×8×8 k-mesh, 6 steps) to 3.4 min (432 k-points, 8 steps) on 4 vCPUs (AMD EPYC), summing to 4.7 min.", "r²SCAN relaxation (12 atoms, 256 k-points, spin-polarised, 9 steps): 84 s on 16 vCPUs (AMD EPYC).", "r²SCAN single point with band energies (6 atoms, 1,024 k-points, bands at 108 k-points, spin-polarised): 23 s on 4 vCPUs (AMD EPYC).", "Together these used 73 vCPU-minutes."]}}